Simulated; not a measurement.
{"material": "amorphous Zr₀.₈Sn₀.₂O₂ on 4H-SiC", "family": "amorphous insulators on GaN and silicon carbide", "design": {"channel": "4H-SiC", "host": "Zr", "guest": "Sn", "share": 0.2, "nitrogen": 0}, "what": "one periodic stack of amorphous Zr₀.₈Sn₀.₂O₂ and 4H-SiC(0001), with two interfaces", "formula": "Sn6Zr24C120H24O72Si120", "method": "Quenched from the melt with the learned potential PET-MAD, and partly relaxed in r²SCAN with the channel's inner planes held. The barriers use this stack's line-up, HSE06 edges for the channel, and dielectric-dependent PBE0 edges for the vibrating glass. The channel is two mirrored halves, whose backs are capped with hydrogen and face each other across a gap.", "check_against_measurements": {"summary": "Barriers for holes were compared with 18 photoemission values from three groups, mostly of simple oxides on GaN. A change of insulator within one group's values was 0.63 eV off, against 1.03 eV for predicting no change, but among the metal oxides alone it was hardly better than predicting no change. Barriers for electrons failed the same check (1.6 eV off, no better than no change), and oxynitrides, the interface's own dipole and the other properties are unchecked.", "properties": {"barrier for holes": {"bar": "missed, with an error in a change of 0.63 eV, where 0.5 was allowed and predicting no change gives 1.03", "least_change_taken_as_resolved": "0.65 eV"}}, "failed": {"barrier for electrons": "an error in a change of 1.63 eV, against a bar of 0.50 and 1.60 for predicting no change"}}, "known_limit": "Against 12 measured cases on GaN and SiC, ten of this method's conduction edges were within about 0.8 eV, as often high as low. MgO's was about 3 eV too low, and that of an oxide of Al and Ti 1.5 eV too high. So a change in the barrier for electrons between insulators was no better than predicting none.", "caveats": ["By our own rule, a cell is partly crystallised if its cations' strongest Bragg peak is over half a perfect crystal's. Glassy ones have 0.15 to 0.4 of it, and some lie between.", "The hybrid's gaps of these glasses can miss those of real films by about 2 eV either way. Silica's is 9.9 eV against a measured 8.9 (Afanas'ev and Stesmans, 2000), and MgO's barriers on GaN are 2.3 eV for holes and 0.1 for electrons, against a measured 1.2 and 2.8 (Supardan and colleagues, 2019)."], "quench_ps": 13.8, "partly_crystallised": false, "strongest_bragg_peak_of_the_cations": 0.334, "barriers_ev": {"electrons": null, "holes": null}, "r2scan_gap_at_one_k_point_ev": 0.005, "largest_force_left_ev_angstrom": 0.438, "structure_from_learned_potential": {"lattice_angstrom": [[9.228, 5.328, 0.0], [-9.228, 5.328, 0.0], [0.0, 0.0, 43.728]], "sites_fractional": [["Si", 0.998, 0.501, 0.6273], ["Si", 0.1637, 0.8342, 0.6261], ["Si", 0.9987, 0.0006, 0.6279], ["Si", 0.164, 0.3349, 0.6281], ["Si", 0.3298, 0.6663, 0.6279], ["Si", 0.3339, 0.1689, 0.6278], ["Si", 0.4983, 0.5004, 0.6266], ["Si", 0.6658, 0.8339, 0.6272], ["Si", 0.4979, 0.001, 0.6271], ["Si", 0.6639, 0.3342, 0.6278], ["Si", 0.832, 0.6692, 0.6281], ["Si", 0.8302, 0.1658, 0.6267], ["C", 0.1656, 0.6671, 0.6124], ["C", 0.3326, 0.0011, 0.6123], ["C", 0.1657, 0.1682, 0.6137], ["C", 0.3311, 0.5008, 0.6128], ["C", 0.4982, 0.8333, 0.6133], ["C", 0.4992, 0.3348, 0.6122], ["C", 0.6654, 0.6681, 0.6126], ["C", 0.8315, 0.9995, 0.6125], ["C", 0.6639, 0.1669, 0.6125], ["C", 0.8314, 0.5014, 0.6134], ["C", 0.9979, 0.8341, 0.6122], ["C", 0.9972, 0.3331, 0.6126], ["Si", 0.1666, 0.6665, 0.5694], ["Si", 0.3335, 0.0005, 0.5694], ["Si", 0.1666, 0.167, 0.57], ["Si", 0.3326, 0.5001, 0.5696], ["Si", 0.4996, 0.8331, 0.5696], ["Si", 0.4998, 0.3335, 0.5694], ["Si", 0.6667, 0.6671, 0.5695], ["Si", 0.833, 0.9996, 0.5694], ["Si", 0.666, 0.1668, 0.5695], ["Si", 0.8329, 0.5003, 0.5699], ["Si", 0.9995, 0.8335, 0.5694], ["Si", 0.9995, 0.3332, 0.5696], ["C", 0.1667, 0.5, 0.5548], ["C", 0.3333, 0.8333, 0.5548], ["C", 0.1667, 1.0, 0.5548], ["C", 0.3333, 0.3333, 0.5548], ["C", 0.5, 0.6667, 0.5548], ["C", 0.5, 0.1667, 0.5548], ["C", 0.6667, 0.5, 0.5548], ["C", 0.8333, 0.8333, 0.5548], ["C", 0.6667, 1.0, 0.5548], ["C", 0.8333, 0.3333, 0.5548], ["C", 0.0, 0.6667, 0.5548], ["C", 0.0, 0.1667, 0.5548], ["Si", 0.1667, 0.5, 0.5115], ["Si", 0.3333, 0.8333, 0.5115], ["Si", 0.1667, 1.0, 0.5115], ["Si", 0.3333, 0.3333, 0.5115], ["Si", 0.5, 0.6667, 0.5115], ["Si", 0.5, 0.1667, 0.5115], ["Si", 0.6667, 0.5, 0.5115], ["Si", 0.8333, 0.8333, 0.5115], ["Si", 0.6667, 1.0, 0.5115], ["Si", 0.8333, 0.3333, 0.5115], ["Si", 0.0, 0.6667, 0.5115], ["Si", 0.0, 0.1667, 0.5115], ["C", 0.1667, 0.6667, 0.4971], ["C", 0.3333, 0.0, 0.4971], ["C", 0.1667, 0.1667, 0.4971], ["C", 0.3333, 0.5, 0.4971], ["C", 0.5, 0.8333, 0.4971], ["C", 0.5, 0.3333, 0.4971], ["C", 0.6667, 0.6667, 0.4971], ["C", 0.8333, 0.0, 0.4971], ["C", 0.6667, 0.1667, 0.4971], ["C", 0.8333, 0.5, 0.4971], ["C", 0.0, 0.8333, 0.4971], ["C", 0.0, 0.3333, 0.4971], ["Si", 0.1667, 0.6667, 0.4539], ["Si", 0.3333, 0.0, 0.4539], ["Si", 0.1667, 0.1667, 0.4539], ["Si", 0.3333, 0.5, 0.4539], ["Si", 0.5, 0.8333, 0.4539], ["Si", 0.5, 0.3333, 0.4539], ["Si", 0.6667, 0.6667, 0.4539], ["Si", 0.8333, 0.0, 0.4539], ["Si", 0.6667, 0.1667, 0.4539], ["Si", 0.8333, 0.5, 0.4539], ["Si", 0.0, 0.8333, 0.4539], ["Si", 0.0, 0.3333, 0.4539], ["C", 1.0, 0.5, 0.4397], ["C", 0.1667, 0.8333, 0.4397], ["C", 0.0, 0.0, 0.4397], ["C", 0.1667, 0.3333, 0.4397], ["C", 0.3333, 0.6667, 0.4397], ["C", 0.3333, 0.1667, 0.4397], ["C", 0.5, 0.5, 0.4397], ["C", 0.6667, 0.8333, 0.4397], ["C", 0.5, 1.0, 0.4397], ["C", 0.6667, 0.3333, 0.4397], ["C", 0.8333, 0.6667, 0.4397], ["C", 0.8333, 0.1667, 0.4397], ["Si", 1.0, 0.5, 0.3964], ["Si", 0.1667, 0.8333, 0.3964], ["Si", 0.0, 0.0, 0.3964], ["Si", 0.1667, 0.3333, 0.3964], ["Si", 0.3333, 0.6667, 0.3964], ["Si", 0.3333, 0.1667, 0.3964], ["Si", 0.5, 0.5, 0.3964], ["Si", 0.6667, 0.8333, 0.3964], ["Si", 0.5, 1.0, 0.3964], ["Si", 0.6667, 0.3333, 0.3964], ["Si", 0.8333, 0.6667, 0.3964], ["Si", 0.8333, 0.1667, 0.3964], ["C", 0.1667, 0.6667, 0.382], ["C", 0.3333, 0.0, 0.382], ["C", 0.1667, 0.1667, 0.382], ["C", 0.3333, 0.5, 0.382], ["C", 0.5, 0.8333, 0.382], ["C", 0.5, 0.3333, 0.382], ["C", 0.6667, 0.6667, 0.382], ["C", 0.8333, 0.0, 0.382], ["C", 0.6667, 0.1667, 0.382], ["C", 0.8333, 0.5, 0.382], ["C", 0.0, 0.8333, 0.382], ["C", 0.0, 0.3333, 0.382], ["H", 0.1667, 0.6667, 0.3575], ["H", 0.3333, 0.0, 0.3575], ["H", 0.1667, 0.1667, 0.3575], ["H", 0.3333, 0.5, 0.3575], ["H", 0.5, 0.8333, 0.3575], ["H", 0.5, 0.3333, 0.3575], ["H", 0.6667, 0.6667, 0.3575], ["H", 0.8333, 0.0, 0.3575], ["H", 0.6667, 0.1667, 0.3575], ["H", 0.8333, 0.5, 0.3575], ["H", 0.0, 0.8333, 0.3575], ["H", 0.0, 0.3333, 0.3575], ["Si", 0.0022, 0.5024, 0.9988], ["Si", 0.1674, 0.8348, 0.9985], ["Si", 0.9988, 0.0089, 0.9982], ["Si", 0.1736, 0.3394, 0.0021], ["Si", 0.3374, 0.6723, 0.9987], ["Si", 0.3319, 0.1696, 0.0019], ["Si", 0.5038, 0.5027, 0.9997], ["Si", 0.669, 0.8365, 0.9998], ["Si", 0.4972, 0.0019, 0.9976], ["Si", 0.6656, 0.3352, 0.9999], ["Si", 0.8369, 0.668, 0.9996], ["Si", 0.8319, 0.1701, 0.0003], ["C", 0.1683, 0.669, 0.014], ["C", 0.3324, 0.0005, 0.0142], ["C", 0.1652, 0.1686, 0.0156], ["C", 0.3388, 0.507, 0.0146], ["C", 0.5021, 0.8382, 0.0139], ["C", 0.5, 0.3353, 0.0155], ["C", 0.6705, 0.6697, 0.0144], ["C", 0.8333, 0.004, 0.0148], ["C", 0.664, 0.1671, 0.0138], ["C", 0.835, 0.501, 0.0146], ["C", 0.0016, 0.8394, 0.0128], ["C", 0.0016, 0.3365, 0.0146], ["Si", 0.1669, 0.667, 0.0569], ["Si", 0.3332, 0.9994, 0.0571], ["Si", 0.1657, 0.1663, 0.0578], ["Si", 0.3347, 0.5018, 0.0574], ["Si", 0.5002, 0.8345, 0.0568], ["Si", 0.5002, 0.3339, 0.0577], ["Si", 0.6675, 0.6671, 0.0572], ["Si", 0.8334, 0.0006, 0.0573], ["Si", 0.6656, 0.1661, 0.0569], ["Si", 0.8337, 0.5001, 0.0572], ["Si", 0.0003, 0.8347, 0.0565], ["Si", 1.0, 0.3341, 0.0573], ["C", 0.1667, 0.5, 0.0719], ["C", 0.3333, 0.8333, 0.0719], ["C", 0.1667, 1.0, 0.0719], ["C", 0.3333, 0.3333, 0.0719], ["C", 0.5, 0.6667, 0.0719], ["C", 0.5, 0.1667, 0.0719], ["C", 0.6667, 0.5, 0.0719], ["C", 0.8333, 0.8333, 0.0719], ["C", 0.6667, 1.0, 0.0719], ["C", 0.8333, 0.3333, 0.0719], ["C", 0.0, 0.6667, 0.0719], ["C", 0.0, 0.1667, 0.0719], ["Si", 0.1667, 0.5, 0.1152], ["Si", 0.3333, 0.8333, 0.1152], ["Si", 0.1667, 1.0, 0.1152], ["Si", 0.3333, 0.3333, 0.1152], ["Si", 0.5, 0.6667, 0.1152], ["Si", 0.5, 0.1667, 0.1152], ["Si", 0.6667, 0.5, 0.1152], ["Si", 0.8333, 0.8333, 0.1152], ["Si", 0.6667, 1.0, 0.1152], ["Si", 0.8333, 0.3333, 0.1152], ["Si", 0.0, 0.6667, 0.1152], ["Si", 0.0, 0.1667, 0.1152], ["C", 0.1667, 0.6667, 0.1296], ["C", 0.3333, 0.0, 0.1296], ["C", 0.1667, 0.1667, 0.1296], ["C", 0.3333, 0.5, 0.1296], ["C", 0.5, 0.8333, 0.1296], ["C", 0.5, 0.3333, 0.1296], ["C", 0.6667, 0.6667, 0.1296], ["C", 0.8333, 0.0, 0.1296], ["C", 0.6667, 0.1667, 0.1296], ["C", 0.8333, 0.5, 0.1296], ["C", 0.0, 0.8333, 0.1296], ["C", 0.0, 0.3333, 0.1296], ["Si", 0.1667, 0.6667, 0.1728], ["Si", 0.3333, 0.0, 0.1728], ["Si", 0.1667, 0.1667, 0.1728], ["Si", 0.3333, 0.5, 0.1728], ["Si", 0.5, 0.8333, 0.1728], ["Si", 0.5, 0.3333, 0.1728], ["Si", 0.6667, 0.6667, 0.1728], ["Si", 0.8333, 0.0, 0.1728], ["Si", 0.6667, 0.1667, 0.1728], ["Si", 0.8333, 0.5, 0.1728], ["Si", 0.0, 0.8333, 0.1728], ["Si", 0.0, 0.3333, 0.1728], ["C", 1.0, 0.5, 0.187], ["C", 0.1667, 0.8333, 0.187], ["C", 0.0, 0.0, 0.187], ["C", 0.1667, 0.3333, 0.187], ["C", 0.3333, 0.6667, 0.187], ["C", 0.3333, 0.1667, 0.187], ["C", 0.5, 0.5, 0.187], ["C", 0.6667, 0.8333, 0.187], ["C", 0.5, 1.0, 0.187], ["C", 0.6667, 0.3333, 0.187], ["C", 0.8333, 0.6667, 0.187], ["C", 0.8333, 0.1667, 0.187], ["Si", 1.0, 0.5, 0.2303], ["Si", 0.1667, 0.8333, 0.2303], ["Si", 0.0, 0.0, 0.2303], ["Si", 0.1667, 0.3333, 0.2303], ["Si", 0.3333, 0.6667, 0.2303], ["Si", 0.3333, 0.1667, 0.2303], ["Si", 0.5, 0.5, 0.2303], ["Si", 0.6667, 0.8333, 0.2303], ["Si", 0.5, 1.0, 0.2303], ["Si", 0.6667, 0.3333, 0.2303], ["Si", 0.8333, 0.6667, 0.2303], ["Si", 0.8333, 0.1667, 0.2303], ["C", 0.1667, 0.6667, 0.2447], ["C", 0.3333, 0.0, 0.2447], ["C", 0.1667, 0.1667, 0.2447], ["C", 0.3333, 0.5, 0.2447], ["C", 0.5, 0.8333, 0.2447], ["C", 0.5, 0.3333, 0.2447], ["C", 0.6667, 0.6667, 0.2447], ["C", 0.8333, 0.0, 0.2447], ["C", 0.6667, 0.1667, 0.2447], ["C", 0.8333, 0.5, 0.2447], ["C", 0.0, 0.8333, 0.2447], ["C", 0.0, 0.3333, 0.2447], ["H", 0.1667, 0.6667, 0.2692], ["H", 0.3333, 0.0, 0.2692], ["H", 0.1667, 0.1667, 0.2692], ["H", 0.3333, 0.5, 0.2692], ["H", 0.5, 0.8333, 0.2692], ["H", 0.5, 0.3333, 0.2692], ["H", 0.6667, 0.6667, 0.2692], ["H", 0.8333, 0.0, 0.2692], ["H", 0.6667, 0.1667, 0.2692], ["H", 0.8333, 0.5, 0.2692], ["H", 0.0, 0.8333, 0.2692], ["H", 0.0, 0.3333, 0.2692], ["O", 0.9422, 0.0872, 0.904], ["Zr", 0.5003, 0.6422, 0.6951], ["Zr", 0.3901, 0.1479, 0.9257], ["O", 0.1841, 0.6738, 0.9072], ["Zr", 0.871, 0.8385, 0.6956], ["Sn", 0.7217, 0.1809, 0.8712], ["O", 0.9898, 0.0335, 0.9613], ["Zr", 0.0054, 0.1545, 0.7508], ["O", 0.1669, 0.8263, 0.9612], ["O", 0.5324, 0.3242, 0.9067], ["O", 0.2837, 0.0655, 0.7881], ["Zr", 0.6834, 0.0164, 0.6952], ["O", 0.6967, 0.5286, 0.8448], ["O", 0.2431, 0.3941, 0.8473], ["O", 0.0129, 0.8206, 0.9042], ["O", 0.8146, 0.1494, 0.6637], ["O", 0.1282, 0.3688, 0.9022], ["O", 0.1975, 0.2941, 0.7808], ["O", 0.3168, 0.5281, 0.7197], ["O", 0.3421, 0.1702, 0.6645], ["Zr", 0.5441, 0.0363, 0.7966], ["O", 0.5201, 0.5041, 0.9633], ["O", 0.0703, 0.5415, 0.8432], ["O", 0.177, 0.6779, 0.7219], ["O", 0.6534, 0.9683, 0.7751], ["O", 0.0784, 0.7637, 0.7863], ["O", 0.3295, 0.6677, 0.666], ["O", 0.7002, 0.6774, 0.9127], ["O", 0.8297, 0.6833, 0.665], ["Sn", 0.0179, 0.6659, 0.9334], ["O", 0.9856, 0.3148, 0.7254], ["O", 0.3681, 0.8473, 0.7831], ["Sn", 0.9331, 0.6533, 0.7538], ["O", 0.4721, 0.636, 0.7722], ["O", 0.8465, 0.6571, 0.9624], ["O", 0.466, 0.388, 0.796], ["O", 0.609, 0.2331, 0.7766], ["O", 0.9014, 0.2379, 0.7808], ["Zr", 0.801, 0.3079, 0.747], ["O", 0.6615, 0.8337, 0.6661], ["Zr", 0.0165, 0.23, 0.9395], ["O", 0.4293, 0.6926, 0.8906], ["O", 0.3616, 0.6704, 0.8349], ["O", 0.2271, 0.1326, 0.8981], ["O", 0.4975, 0.3416, 0.7275], ["O", 0.4957, 0.9965, 0.6655], ["O", 0.8399, 0.1822, 0.9631], ["O", 0.3616, 0.0367, 0.7191], ["O", 0.479, 0.9991, 0.9602], ["O", 0.1938, 0.5515, 0.7856], ["Zr", 0.333, 0.475, 0.8039], ["O", 0.1668, 0.8366, 0.6631], ["O", 0.1297, 0.071, 0.8432], ["Zr", 0.2248, 0.5522, 0.8764], ["O", 0.6566, 0.169, 0.7162], ["O", 0.2818, 0.9023, 0.8399], ["Zr", 0.4073, 0.8283, 0.9265], ["O", 0.8529, 0.4885, 0.7264], ["Zr", 0.6953, 0.7944, 0.7744], ["Zr", 0.3339, 0.6878, 0.7515], ["O", 0.9886, 0.8204, 0.7275], ["Sn", 0.57, 0.8041, 0.8544], ["O", 0.4999, 0.5097, 0.6638], ["Sn", 0.502, 0.2196, 0.6943], ["Zr", 0.6734, 0.4404, 0.8047], ["O", 0.1846, 0.3417, 0.9654], ["Zr", 0.1742, 0.941, 0.8746], ["O", 0.4801, 0.8291, 0.7157], ["O", 0.8789, 0.4736, 0.7859], ["Zr", 0.8259, 0.6866, 0.8728], ["O", 0.3502, 0.6896, 0.9619], ["O", 0.7295, 0.2925, 0.8305], ["O", 0.6601, 0.3314, 0.6648], ["O", 0.6483, 0.7586, 0.8172], ["O", 0.8374, 0.0076, 0.7209], ["O", 0.9323, 0.9666, 0.7809], ["O", 0.7626, 0.6353, 0.7786], ["Zr", 0.1217, 0.4671, 0.6947], ["O", 0.5938, 0.9968, 0.8412], ["Zr", 0.7698, 0.8893, 0.9213], ["Zr", 0.3054, 0.8612, 0.6952], ["O", 0.9318, 0.225, 0.8492], ["Zr", 0.0847, 0.9483, 0.8044], ["Zr", 0.0959, 0.2053, 0.8696], ["Zr", 0.343, 0.228, 0.7582], ["O", 0.6581, 0.338, 0.9634], ["O", 0.0072, 0.5039, 0.6643], ["O", 0.7638, 0.8478, 0.8715], ["O", 0.1606, 0.3496, 0.6652], ["O", 0.348, 0.9642, 0.9032], ["O", 0.8463, 0.5415, 0.9056], ["Sn", 0.9394, 0.3651, 0.8165], ["O", 0.0063, 0.5044, 0.9616], ["O", 0.9998, 0.7972, 0.8436], ["O", 0.6169, 0.934, 0.91], ["O", 0.3231, 0.1703, 0.9654], ["Zr", 0.2064, 0.7245, 0.8155], ["O", 0.6745, 0.7203, 0.7225], ["Zr", 0.6597, 0.4899, 0.9336], ["O", 0.988, 0.9921, 0.6648], ["O", 0.1661, 0.15, 0.7324], ["O", 0.6781, 0.8411, 0.9632]]}, "structure_after_r2scan": {"lattice_angstrom": [[9.228, 5.328, 0.0], [-9.228, 5.328, 0.0], [0.0, 0.0, 43.728]], "sites_fractional": [["Si", 0.9988, 0.4998, 0.6277], ["Si", 0.1642, 0.8332, 0.6262], ["Si", 0.9981, 0.9986, 0.6279], ["Si", 0.164, 0.3328, 0.6279], ["Si", 0.3296, 0.6649, 0.6281], ["Si", 0.3341, 0.1687, 0.6282], ["Si", 0.4985, 0.5003, 0.6271], ["Si", 0.6649, 0.8319, 0.6276], ["Si", 0.4974, 0.9984, 0.6272], ["Si", 0.6623, 0.3317, 0.6285], ["Si", 0.8318, 0.667, 0.6277], ["Si", 0.8291, 0.1638, 0.6269], ["C", 0.1645, 0.665, 0.6123], ["C", 0.332, 0.9999, 0.6125], ["C", 0.1646, 0.1656, 0.6135], ["C", 0.33, 0.4987, 0.6128], ["C", 0.4972, 0.8307, 0.6132], ["C", 0.4981, 0.3338, 0.6124], ["C", 0.6645, 0.6662, 0.6125], ["C", 0.8303, 0.9972, 0.6125], ["C", 0.6625, 0.165, 0.6126], ["C", 0.8302, 0.4979, 0.6137], ["C", 0.9974, 0.8318, 0.6121], ["C", 0.9959, 0.3306, 0.6127], ["Si", 0.1668, 0.6666, 0.5695], ["Si", 0.3338, 0.0008, 0.5696], ["Si", 0.1668, 0.1669, 0.57], ["Si", 0.3331, 0.5002, 0.5697], ["Si", 0.4998, 0.833, 0.5697], ["Si", 0.5002, 0.3339, 0.5696], ["Si", 0.6669, 0.6672, 0.5695], ["Si", 0.8331, 0.9996, 0.5695], ["Si", 0.6662, 0.1669, 0.5696], ["Si", 0.8331, 0.4999, 0.5701], ["Si", 0.9998, 0.8335, 0.5694], ["Si", 0.9997, 0.3332, 0.5697], ["C", 0.1667, 0.5, 0.5548], ["C", 0.3333, 0.8333, 0.5548], ["C", 0.1667, 1.0, 0.5548], ["C", 0.3333, 0.3333, 0.5548], ["C", 0.5, 0.6667, 0.5548], ["C", 0.5, 0.1667, 0.5548], ["C", 0.6667, 0.5, 0.5548], ["C", 0.8333, 0.8333, 0.5548], ["C", 0.6667, 1.0, 0.5548], ["C", 0.8333, 0.3333, 0.5548], ["C", 0.0, 0.6667, 0.5548], ["C", 0.0, 0.1667, 0.5548], ["Si", 0.1667, 0.5, 0.5115], ["Si", 0.3333, 0.8333, 0.5115], ["Si", 0.1667, 1.0, 0.5115], ["Si", 0.3333, 0.3333, 0.5115], ["Si", 0.5, 0.6667, 0.5115], ["Si", 0.5, 0.1667, 0.5115], ["Si", 0.6667, 0.5, 0.5115], ["Si", 0.8333, 0.8333, 0.5115], ["Si", 0.6667, 1.0, 0.5115], ["Si", 0.8333, 0.3333, 0.5115], ["Si", 0.0, 0.6667, 0.5115], ["Si", 0.0, 0.1667, 0.5115], ["C", 0.1667, 0.6667, 0.4971], ["C", 0.3333, 0.0, 0.4971], ["C", 0.1667, 0.1667, 0.4971], ["C", 0.3333, 0.5, 0.4971], ["C", 0.5, 0.8333, 0.4971], ["C", 0.5, 0.3333, 0.4971], ["C", 0.6667, 0.6667, 0.4971], ["C", 0.8333, 0.0, 0.4971], ["C", 0.6667, 0.1667, 0.4971], ["C", 0.8333, 0.5, 0.4971], ["C", 0.0, 0.8333, 0.4971], ["C", 0.0, 0.3333, 0.4971], ["Si", 0.1667, 0.6667, 0.4539], ["Si", 0.3333, 0.0, 0.4539], ["Si", 0.1667, 0.1667, 0.4539], ["Si", 0.3333, 0.5, 0.4539], ["Si", 0.5, 0.8333, 0.4539], ["Si", 0.5, 0.3333, 0.4539], ["Si", 0.6667, 0.6667, 0.4539], ["Si", 0.8333, 0.0, 0.4539], ["Si", 0.6667, 0.1667, 0.4539], ["Si", 0.8333, 0.5, 0.4539], ["Si", 0.0, 0.8333, 0.4539], ["Si", 0.0, 0.3333, 0.4539], ["C", 1.0, 0.5, 0.4397], ["C", 0.1667, 0.8333, 0.4397], ["C", 0.0, 0.0, 0.4397], ["C", 0.1667, 0.3333, 0.4397], ["C", 0.3333, 0.6667, 0.4397], ["C", 0.3333, 0.1667, 0.4397], ["C", 0.5, 0.5, 0.4397], ["C", 0.6667, 0.8333, 0.4397], ["C", 0.5, 1.0, 0.4397], ["C", 0.6667, 0.3333, 0.4397], ["C", 0.8333, 0.6667, 0.4397], ["C", 0.8333, 0.1667, 0.4397], ["Si", 1.0, 0.5, 0.3964], ["Si", 0.1667, 0.8333, 0.3964], ["Si", 0.0, 0.0, 0.3964], ["Si", 0.1667, 0.3333, 0.3964], ["Si", 0.3333, 0.6667, 0.3964], ["Si", 0.3333, 0.1667, 0.3964], ["Si", 0.5, 0.5, 0.3964], ["Si", 0.6667, 0.8333, 0.3964], ["Si", 0.5, 1.0, 0.3964], ["Si", 0.6667, 0.3333, 0.3964], ["Si", 0.8333, 0.6667, 0.3964], ["Si", 0.8333, 0.1667, 0.3964], ["C", 0.1667, 0.6667, 0.382], ["C", 0.3333, 0.0, 0.382], ["C", 0.1667, 0.1667, 0.382], ["C", 0.3333, 0.5, 0.382], ["C", 0.5, 0.8333, 0.382], ["C", 0.5, 0.3333, 0.382], ["C", 0.6667, 0.6667, 0.382], ["C", 0.8333, 0.0, 0.382], ["C", 0.6667, 0.1667, 0.382], ["C", 0.8333, 0.5, 0.382], ["C", 0.0, 0.8333, 0.382], ["C", 0.0, 0.3333, 0.382], ["H", 0.1667, 0.6667, 0.3575], ["H", 0.3333, 0.0, 0.3575], ["H", 0.1667, 0.1667, 0.3575], ["H", 0.3333, 0.5, 0.3575], ["H", 0.5, 0.8333, 0.3575], ["H", 0.5, 0.3333, 0.3575], ["H", 0.6667, 0.6667, 0.3575], ["H", 0.8333, 0.0, 0.3575], ["H", 0.6667, 0.1667, 0.3575], ["H", 0.8333, 0.5, 0.3575], ["H", 0.0, 0.8333, 0.3575], ["H", 0.0, 0.3333, 0.3575], ["Si", 0.005, 0.5, 0.9988], ["Si", 0.1714, 0.8359, 0.9999], ["Si", 0.9969, 0.9981, 0.9981], ["Si", 0.1721, 0.334, 0.001], ["Si", 0.3397, 0.6719, 0.9983], ["Si", 0.3341, 0.1683, 0.0002], ["Si", 0.508, 0.5033, 0.998], ["Si", 0.6684, 0.8374, 0.9977], ["Si", 0.5022, 0.0036, 0.9989], ["Si", 0.6664, 0.3329, 0.9991], ["Si", 0.8428, 0.6676, 0.9997], ["Si", 0.8349, 0.1671, 0.9996], ["C", 0.1688, 0.666, 0.0138], ["C", 0.3358, 0.0013, 0.0145], ["C", 0.1652, 0.1638, 0.0142], ["C", 0.3388, 0.5028, 0.0132], ["C", 0.5026, 0.8365, 0.014], ["C", 0.501, 0.3344, 0.0145], ["C", 0.6727, 0.6704, 0.0129], ["C", 0.8326, 0.0002, 0.0142], ["C", 0.6681, 0.1675, 0.0139], ["C", 0.8358, 0.4972, 0.0139], ["C", 0.0037, 0.8351, 0.0142], ["C", 0.0024, 0.3338, 0.0142], ["Si", 0.1674, 0.6667, 0.057], ["Si", 0.3341, 0.0005, 0.0573], ["Si", 0.1662, 0.1657, 0.0572], ["Si", 0.3353, 0.5014, 0.0568], ["Si", 0.5011, 0.8345, 0.0569], ["Si", 0.5007, 0.3342, 0.0572], ["Si", 0.6683, 0.6681, 0.0565], ["Si", 0.8333, 0.0001, 0.057], ["Si", 0.6671, 0.167, 0.0571], ["Si", 0.834, 0.4995, 0.0571], ["Si", 0.0009, 0.8345, 0.0571], ["Si", 0.0006, 0.3338, 0.0573], ["C", 0.1667, 0.5, 0.0719], ["C", 0.3333, 0.8333, 0.0719], ["C", 0.1667, 1.0, 0.0719], ["C", 0.3333, 0.3333, 0.0719], ["C", 0.5, 0.6667, 0.0719], ["C", 0.5, 0.1667, 0.0719], ["C", 0.6667, 0.5, 0.0719], ["C", 0.8333, 0.8333, 0.0719], ["C", 0.6667, 1.0, 0.0719], ["C", 0.8333, 0.3333, 0.0719], ["C", 0.0, 0.6667, 0.0719], ["C", 0.0, 0.1667, 0.0719], ["Si", 0.1667, 0.5, 0.1152], ["Si", 0.3333, 0.8333, 0.1152], ["Si", 0.1667, 1.0, 0.1152], ["Si", 0.3333, 0.3333, 0.1152], ["Si", 0.5, 0.6667, 0.1152], ["Si", 0.5, 0.1667, 0.1152], ["Si", 0.6667, 0.5, 0.1152], ["Si", 0.8333, 0.8333, 0.1152], ["Si", 0.6667, 1.0, 0.1152], ["Si", 0.8333, 0.3333, 0.1152], ["Si", 0.0, 0.6667, 0.1152], ["Si", 0.0, 0.1667, 0.1152], ["C", 0.1667, 0.6667, 0.1296], ["C", 0.3333, 0.0, 0.1296], ["C", 0.1667, 0.1667, 0.1296], ["C", 0.3333, 0.5, 0.1296], ["C", 0.5, 0.8333, 0.1296], ["C", 0.5, 0.3333, 0.1296], ["C", 0.6667, 0.6667, 0.1296], ["C", 0.8333, 0.0, 0.1296], ["C", 0.6667, 0.1667, 0.1296], ["C", 0.8333, 0.5, 0.1296], ["C", 0.0, 0.8333, 0.1296], ["C", 0.0, 0.3333, 0.1296], ["Si", 0.1667, 0.6667, 0.1728], ["Si", 0.3333, 0.0, 0.1728], ["Si", 0.1667, 0.1667, 0.1728], ["Si", 0.3333, 0.5, 0.1728], ["Si", 0.5, 0.8333, 0.1728], ["Si", 0.5, 0.3333, 0.1728], ["Si", 0.6667, 0.6667, 0.1728], ["Si", 0.8333, 0.0, 0.1728], ["Si", 0.6667, 0.1667, 0.1728], ["Si", 0.8333, 0.5, 0.1728], ["Si", 0.0, 0.8333, 0.1728], ["Si", 0.0, 0.3333, 0.1728], ["C", 1.0, 0.5, 0.187], ["C", 0.1667, 0.8333, 0.187], ["C", 0.0, 0.0, 0.187], ["C", 0.1667, 0.3333, 0.187], ["C", 0.3333, 0.6667, 0.187], ["C", 0.3333, 0.1667, 0.187], ["C", 0.5, 0.5, 0.187], ["C", 0.6667, 0.8333, 0.187], ["C", 0.5, 1.0, 0.187], ["C", 0.6667, 0.3333, 0.187], ["C", 0.8333, 0.6667, 0.187], ["C", 0.8333, 0.1667, 0.187], ["Si", 1.0, 0.5, 0.2303], ["Si", 0.1667, 0.8333, 0.2303], ["Si", 0.0, 0.0, 0.2303], ["Si", 0.1667, 0.3333, 0.2303], ["Si", 0.3333, 0.6667, 0.2303], ["Si", 0.3333, 0.1667, 0.2303], ["Si", 0.5, 0.5, 0.2303], ["Si", 0.6667, 0.8333, 0.2303], ["Si", 0.5, 1.0, 0.2303], ["Si", 0.6667, 0.3333, 0.2303], ["Si", 0.8333, 0.6667, 0.2303], ["Si", 0.8333, 0.1667, 0.2303], ["C", 0.1667, 0.6667, 0.2447], ["C", 0.3333, 0.0, 0.2447], ["C", 0.1667, 0.1667, 0.2447], ["C", 0.3333, 0.5, 0.2447], ["C", 0.5, 0.8333, 0.2447], ["C", 0.5, 0.3333, 0.2447], ["C", 0.6667, 0.6667, 0.2447], ["C", 0.8333, 0.0, 0.2447], ["C", 0.6667, 0.1667, 0.2447], ["C", 0.8333, 0.5, 0.2447], ["C", 0.0, 0.8333, 0.2447], ["C", 0.0, 0.3333, 0.2447], ["H", 0.1667, 0.6667, 0.2692], ["H", 0.3333, 0.0, 0.2692], ["H", 0.1667, 0.1667, 0.2692], ["H", 0.3333, 0.5, 0.2692], ["H", 0.5, 0.8333, 0.2692], ["H", 0.5, 0.3333, 0.2692], ["H", 0.6667, 0.6667, 0.2692], ["H", 0.8333, 0.0, 0.2692], ["H", 0.6667, 0.1667, 0.2692], ["H", 0.8333, 0.5, 0.2692], ["H", 0.0, 0.8333, 0.2692], ["H", 0.0, 0.3333, 0.2692], ["O", 0.9859, 0.1347, 0.9083], ["Zr", 0.5014, 0.6408, 0.6968], ["Zr", 0.4609, 0.1726, 0.9306], ["O", 0.2315, 0.7048, 0.9088], ["Zr", 0.8704, 0.831, 0.6954], ["Sn", 0.8051, 0.2157, 0.869], ["O", 0.9697, 0.9815, 0.9616], ["Zr", 0.9814, 0.1332, 0.7504], ["O", 0.1802, 0.8365, 0.963], ["O", 0.5796, 0.3477, 0.9063], ["O", 0.2924, 0.0969, 0.7883], ["Zr", 0.6769, 0.0161, 0.6955], ["O", 0.7649, 0.5672, 0.8462], ["O", 0.3157, 0.429, 0.8554], ["O", 0.0732, 0.8507, 0.903], ["O", 0.81, 0.145, 0.6636], ["O", 0.1622, 0.4055, 0.9027], ["O", 0.2639, 0.3672, 0.791], ["O", 0.3142, 0.5277, 0.7206], ["O", 0.3422, 0.1743, 0.6648], ["Zr", 0.572, 0.0341, 0.7998], ["O", 0.5323, 0.5086, 0.9613], ["O", 0.1166, 0.5693, 0.8455], ["O", 0.1692, 0.6742, 0.7262], ["O", 0.6821, 0.9661, 0.776], ["O", 0.1121, 0.7942, 0.7859], ["O", 0.3265, 0.6639, 0.6662], ["O", 0.7524, 0.7128, 0.9128], ["O", 0.8289, 0.6771, 0.6645], ["Sn", 0.0572, 0.6876, 0.9332], ["O", 0.9733, 0.3029, 0.7228], ["O", 0.392, 0.8576, 0.7828], ["Sn", 0.9751, 0.6667, 0.7529], ["O", 0.4889, 0.6431, 0.7716], ["O", 0.8647, 0.6549, 0.9629], ["O", 0.5242, 0.4182, 0.8013], ["O", 0.6419, 0.2341, 0.782], ["O", 0.9326, 0.2529, 0.7796], ["Zr", 0.8098, 0.3157, 0.7476], ["O", 0.6593, 0.8292, 0.6662], ["Zr", 0.0176, 0.306, 0.9371], ["O", 0.4763, 0.7089, 0.8932], ["O", 0.4023, 0.7106, 0.8382], ["O", 0.2911, 0.1624, 0.8981], ["O", 0.4936, 0.3435, 0.7289], ["O", 0.4952, 0.9888, 0.6652], ["O", 0.8416, 0.1723, 0.9622], ["O", 0.3603, 0.0269, 0.7159], ["O", 0.5013, 0.0121, 0.9612], ["O", 0.2022, 0.5738, 0.7904], ["Zr", 0.4173, 0.5269, 0.8145], ["O", 0.1675, 0.8325, 0.663], ["O", 0.1579, 0.0832, 0.8464], ["Zr", 0.2697, 0.5843, 0.8774], ["O", 0.6561, 0.1704, 0.7173], ["O", 0.3634, 0.9566, 0.8379], ["Zr", 0.4618, 0.845, 0.9288], ["O", 0.8519, 0.493, 0.7276], ["Zr", 0.7099, 0.7837, 0.7761], ["Zr", 0.3355, 0.6817, 0.755], ["O", 0.9991, 0.8251, 0.7258], ["Sn", 0.6251, 0.8345, 0.8599], ["O", 0.4985, 0.5111, 0.6641], ["Sn", 0.4957, 0.2189, 0.6963], ["Zr", 0.7308, 0.4605, 0.8084], ["O", 0.1692, 0.3292, 0.9638], ["Zr", 0.2469, 0.9788, 0.8752], ["O", 0.4789, 0.8233, 0.7157], ["O", 0.9206, 0.4913, 0.7839], ["Zr", 0.8901, 0.7229, 0.8743], ["O", 0.3561, 0.6913, 0.9617], ["O", 0.8127, 0.3389, 0.8319], ["O", 0.6518, 0.3234, 0.6654], ["O", 0.6437, 0.7324, 0.8205], ["O", 0.8368, 0.9997, 0.7183], ["O", 0.9401, 0.964, 0.7823], ["O", 0.801, 0.6498, 0.7792], ["Zr", 0.1197, 0.4554, 0.695], ["O", 0.6634, 0.0246, 0.8413], ["Zr", 0.8246, 0.9246, 0.925], ["Zr", 0.3014, 0.8484, 0.6956], ["O", 0.0084, 0.2592, 0.8467], ["Zr", 0.1049, 0.9674, 0.8061], ["Zr", 0.1592, 0.2337, 0.8755], ["Zr", 0.3599, 0.2779, 0.7654], ["O", 0.6539, 0.3293, 0.9618], ["O", 0.0097, 0.5005, 0.6646], ["O", 0.8306, 0.881, 0.8699], ["O", 0.1593, 0.3425, 0.665], ["O", 0.4117, 0.9927, 0.9049], ["O", 0.8877, 0.5655, 0.9064], ["Sn", 0.0172, 0.4008, 0.8132], ["O", 0.0168, 0.4961, 0.9601], ["O", 0.0786, 0.8151, 0.8435], ["O", 0.6666, 0.9555, 0.9057], ["O", 0.3338, 0.1693, 0.9635], ["Zr", 0.2341, 0.7595, 0.8191], ["O", 0.6783, 0.7157, 0.7232], ["Zr", 0.6877, 0.5165, 0.9328], ["O", 0.9863, 0.9869, 0.6645], ["O", 0.1747, 0.1913, 0.7406], ["O", 0.6622, 0.8476, 0.9602]]}, "definitions": "The barrier for holes is the channel's valence edge less the insulator's, and that for electrons is the insulator's conduction edge less the channel's. By our own rule, the glass's valence edge passes over one filled level for every 20 anions, which in oxides usually puts it 0.2 to 0.7 eV under the highest, and with nitrogen can put it further. Its conduction edge passes over up to as many empty levels that are spread over fewer than ten atoms.", "notes_on_the_results": {"why_null": "Most of this design's stacks have no gap, so charge can cross their interfaces and pin the line-up. The mean barriers are left null, as are those of each stack with no gap."}, "run_times": ["r²SCAN and HSE06 on the channel's crystal (8 atoms): 8 s on 16 vCPUs (Intel Xeon).", "melt, quench and vibrations of the glass with PET-MAD, 6 runs (105 atoms): 2,081 to 3,328 s each on 4 vCPUs (AMD EPYC).", "r²SCAN relaxation of the glass in the DFT code, 6 runs (105 atoms): 157 to 739 s each on 16 vCPUs (AMD EPYC, Intel Xeon).", "levels of the glass in the DFT code, once with HSE06 and twice with dielectric-dependent PBE0, 6 runs (105 atoms): 251 to 497 s each on 16 vCPUs (AMD EPYC, Intel Xeon).", "melt and quench of the insulator on the channel with PET-MAD, 10 runs (270 atoms): 1,268 to 1,880 s each on 16 vCPUs (AMD EPYC).", "r²SCAN relaxation of the stack in the DFT code, 10 runs (366 atoms): 175 to 508 s each on 16 vCPUs (AMD EPYC, Intel Xeon)."]}